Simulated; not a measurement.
{"formula": "InMoO4", "space_group": "P-3m1", "property": "surface energy and band edges", "of": {"face": "(0 0 0 1)", "termination": "half a plane of In, with O at 0.08 Å beneath it as cut"}, "method": {"name": "r²SCAN+U (U = 2.7 eV on Mo) on a slab, with HSE06 for the band edges that are marked so", "program": "dft", "known_error": "In our tests on ten faces, ionisation energies were on average 0.4 eV off in HSE06 and 0.8 in r²SCAN, and up to 1.1 and 1.7 too low (MgO), and seven faces' affinities 0.3 and 0.4 eV off on average, and up to 0.9 and 1.2; the surface energy is untested. No slab in those tests had a U."}, "notes": ["The cut leaves half of one plane on each side, and a face that ends in a whole plane can have very different values.", "The cut breaks 10.1 In–O (2.90 Å) bonds per nm², besides 10.1 In–O (3.38 Å) contacts, for the two new faces together.", "With a U, the d or f electrons at a face may have several states, and no other was sought.", "The slab is bare and stoichiometric. A learned potential (PET-OMat) chose its cut and starting positions, from which r²SCAN+U relaxed it, with its middle held. A reconstruction may have been missed.", "The remaining notes are on the crystal's structure and ground state.", "In our tests on oxides, the gap in r²SCAN with a U missed measured ones by 0.5 eV on average, and was about as often too wide as too narrow."], "caution": "Some of these results are doubtful; see the notes after them.", "values": {"surface_energy_J_per_m2": 0.15, "ionisation_energy_eV": 7.17, "electron_affinity_eV": 3.75, "ionisation_energy_hse06_eV": 7.54, "electron_affinity_hse06_eV": 3.45, "gap_at_face_eV": 3.42, "tensile_surface_stress_averaged_over_directions_N_per_m": -0.2, "outer_atoms_move_out_from_slab_middle_A": {"In": -0.29}}, "structure": {"cell": {"a": 5.861, "c": 7.31}, "sites": [["In", "1a", 0, 0, 0], ["In", "1b", 0, 0, 0.5], ["Mo", "2d", "1/3", "2/3", 0.2462], ["O", "2d", "1/3", "2/3", 1.0111], ["O", "6i", 0.1665, 0.8335, 0.3221]], "relaxed_in": "r²SCAN+U (U = 2.7 eV on Mo)", "starting_structure": "a calculated one from the Open Quantum Materials Database", "slab": {"atoms": 72, "thickness_A": 21.9, "surface_cell": {"a": 5.86, "b": 10.15, "gamma": 90.0}}}, "ground_state": {"method": "r²SCAN+U", "program": "dft", "energy_above_hull_meV_per_atom": 157, "magnetic_order": "none"}, "notes_on_the_results": {"notes": ["The face is weakly bound and r²SCAN+U lacks long-range dispersion forces, so its surface energy may be too low.", "The remaining notes are on the crystal's structure and ground state.", "Another structure of this formula, one from Alexandria in space group Cmmm, lies 149 meV per atom below the crystal."]}, "run_times": {"this_property": ["The learned potential PET-OMat, first guess at the structure, which DFT may not use (12 atoms): 10 s on 4 vCPUs (AMD EPYC).", "The learned potential PET-OMat, screening and relaxations of candidate slabs, 4 runs (at most 128 atoms): from 2.7 min (1 face) to 12 min (12 faces) on 16 vCPUs (AMD EPYC), summing to 22 min.", "r²SCAN+U relaxation in a fixed cell, 6 runs (6 k-points, cell with vacuum): from 27 s (48 atoms, 5 steps) to 1.7 min (72 atoms, 7 steps) on 16 vCPUs, summing to 6.5 min.", "r²SCAN+U single point, 8 runs (cell with vacuum): from 7 s (48 atoms, 6 k-points) to 77 s (96 atoms, 8 k-points) on 16 vCPUs, summing to 4.3 min.", "r²SCAN+U single point, 6 runs: from 8 s (12 atoms, 72 k-points) to 33 s (48 atoms, 3 k-points, cell with vacuum) on 4 vCPUs, summing to 93 s.", "r²SCAN+U single point with band energies, 3 runs (72 atoms, 8 k-points, bands at 18 k-points, cell with vacuum): 42 s to 1.8 min each on 16 vCPUs, summing to 3.7 min.", "r²SCAN+U single point with band energies (12 atoms, 36 k-points, bands at 1 k-point): 3 s on 4 vCPUs (Intel Xeon).", "HSE06 single point with band energies (12 atoms, 36 k-points, bands at 3 k-points): 20 s on 16 vCPUs (Intel Xeon).", "HSE06 single point, 3 runs (48 atoms, cell with vacuum): from 29 s (3 k-points) to 1.9 min (6 k-points) on 16 vCPUs, summing to 3.3 min.", "Together these used 11 vCPU-hours.", "These runs were for 4 cuts of its faces together."]}}